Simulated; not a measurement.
{"material": "amorphous C₆₁Si₃₉ at 2.719 g/cm³", "nominal_atomic_percent": {"C": 61.0, "Si": 39.0}, "how_its_cells_were_made": "Learned potentials (NEPs) cooled 6 melts of about 100 atoms (starting temperature 3500 to 4300 K) at 7.6 to 36 K/ps, at the stated density. Of several coolings of each, the amorphous one of lowest energy was annealed by the learned potential PET-MAD. The amorphous ones were 2 from NEP89 and 4 from the NEP fitted to PBEsol. VASP, in r²SCAN+rVV10 without spin, then relaxed each glass's atoms at 0 K. Springs hindered gas molecules from forming while it was hot. The density is an input. So fast a quench leaves far more dangling bonds than a real film has, and the composition may really crystallise or unmix.", "cell": "Number 3 of 6. One cell's values scatter about the glass's.", "atoms_in_the_cell": {"C": 61, "Si": 39}, "structure": {"method": "A learned potential's quench, last relaxed in r²SCAN+rVV10 by our DFT code.", "cubic_cell_side_angstrom": 10.374, "positions_angstrom": {"C": [[3.08, 2.96, 4.94], [10.22, 2.79, 2.25], [9.91, 7.37, 4.89], [3.6, 0.65, 6.9], [0.23, 8.54, 0.17], [10.0, 3.47, 6.89], [3.89, 3.41, 6.26], [8.84, 2.68, 4.03], [7.9, 4.22, 9.45], [7.77, 2.35, 6.97], [1.72, 0.5, 1.37], [9.2, 2.19, 9.04], [6.67, 1.57, 7.7], [9.21, 2.21, 7.52], [2.24, 3.36, 1.13], [3.89, 5.68, 4.96], [4.3, 9.84, 3.66], [2.27, 5.41, 5.02], [3.43, 7.66, 6.44], [0.96, 0.91, 8.72], [5.9, 3.79, 1.14], [7.07, 0.79, 1.83], [0.08, 7.65, 9.23], [5.12, 7.22, 2.32], [5.76, 6.55, 9.72], [4.06, 9.13, 10.13], [8.97, 9.61, 6.86], [6.61, 1.98, 9.26], [0.67, 1.04, 5.4], [4.16, 7.25, 5.22], [7.13, 9.05, 4.25], [3.89, 1.37, 9.98], [2.55, 6.76, 7.14], [3.83, 4.15, 8.87], [7.49, 9.5, 9.63], [7.2, 6.08, 3.86], [2.73, 6.56, 0.27], [7.56, 3.83, 6.62], [3.11, 0.05, 4.02], [8.43, 6.25, 0.95], [8.1, 7.61, 1.39], [0.01, 1.77, 9.57], [8.52, 0.28, 1.85], [4.59, 0.03, 10.29], [3.06, 3.41, 7.71], [7.16, 6.4, 5.44], [0.1, 0.06, 4.24], [4.55, 4.7, 5.81], [5.8, 1.75, 4.69], [0.44, 5.72, 2.54], [5.91, 8.81, 7.34], [5.24, 3.97, 2.48], [0.92, 4.94, 9.28], [7.94, 2.72, 9.72], [1.88, 3.93, 4.51], [8.83, 3.38, 2.6], [8.89, 4.57, 7.02], [2.92, 8.97, 9.12], [2.0, 8.03, 2.97], [1.96, 5.64, 6.46], [8.61, 4.96, 8.52]], "Si": [[5.07, 2.89, 9.89], [8.86, 5.35, 2.65], [0.12, 2.93, 5.13], [4.46, 7.38, 0.53], [6.95, 7.71, 2.89], [3.94, 9.22, 7.45], [1.58, 9.86, 3.08], [1.27, 4.01, 2.64], [1.01, 6.76, 4.01], [0.75, 2.12, 0.85], [4.45, 2.61, 3.47], [6.4, 0.37, 0.1], [5.38, 5.57, 3.26], [8.96, 6.4, 6.14], [9.75, 5.92, 9.67], [5.08, 1.76, 6.48], [6.25, 5.08, 6.41], [6.09, 0.17, 3.65], [1.32, 7.2, 1.43], [3.85, 8.07, 3.42], [7.31, 10.1, 7.73], [1.22, 4.3, 7.63], [6.15, 8.0, 5.61], [4.97, 5.54, 8.38], [2.57, 1.15, 5.37], [9.16, 9.08, 4.96], [6.89, 5.26, 0.25], [7.51, 2.63, 1.35], [8.83, 9.19, 0.67], [9.14, 7.94, 7.85], [1.48, 9.92, 10.05], [1.98, 7.24, 8.93], [7.42, 2.61, 5.13], [2.79, 1.55, 8.37], [3.2, 1.75, 1.39], [9.55, 1.18, 3.09], [2.47, 4.72, 10.23], [10.22, 0.66, 7.11], [6.82, 7.9, 8.81]]}}, "density": {"method": "It's an input.", "g_per_cm3": 2.72}, "pressure": {"method": "The static pressure at that density, in r²SCAN+rVV10 by our DFT code.", "known_error": "It was within 1.5 GPa of VASP's in 19 films. It depends on the quench, and isn't a prediction of a deposited film's stress.", "caution": "Some of these results are doubtful; see the notes after them.", "gpa": -11.5, "notes_on_the_results": {"caution": ["At this density the quenched network is strongly stretched, so the values below aren't those of a film that is free of stress."]}}, "thermal_conductivity": {"method": "Calculated by the harmonic theory of Allen and Feldman, in r²SCAN+rVV10 without spin, by our plane-wave PAW DFT code. That relaxed the cell's atoms again at its volume, to 0.003 eV/Å, and found its force constants by perturbation theory, at 500 eV and the k-point (¼, ¼, ¼). They were interpolated to 4×4×4 wavevectors. The long-ranged forces of the Born charges are left out in this cell, where the filled and empty levels at that k-point, which may be a defect's, lie within 0.5 eV, and the levels there are smeared by 0.05 eV. A mode's diffusivity sums its couplings to the others by the heat flux, and we gave that sum's delta function a Gaussian's standard deviation of 1.8 meV, which is four spacings of the lower half of the modes. The modes have Bose–Einstein statistics, and the structure is frozen at every temperature. Anharmonicity, the long free paths of sound waves, any electrons' heat and a film's interfaces are left out.", "known_error": "It failed its check, and can read far too low. For 17 films of silicon nitride, silicon and carbon at room temperature, it gave a median 0.7 of the measured value, and 0.4 to 1.0 for eight in ten. It told them apart no better than one constant does. Hydrogenated silicon came out at a third of the measured value, and a bulk diamond-like carbon at under a tenth. Three carbon films read 0.8 to 1.5 at room temperature, and 0.4 to 0.9 at 100 K.", "cautions": ["Some of these results are doubtful; see the notes after them."], "at_300_k_w_per_m_k": 1.31, "along_x_y_and_z_at_300_k_w_per_m_k": [1.29, 1.36, 1.27], "by_temperature_w_per_m_k": {"100 K": 0.538, "150 K": 0.849, "200 K": 1.06, "250 K": 1.21, "300 K": 1.31, "400 K": 1.42, "500 K": 1.49, "600 K": 1.53}, "notes_on_the_results": {"cautions": ["In this cell, halving or doubling the Gaussian changes the value at 300 K by 15%.", "In this cell, halving or doubling the Gaussian changes the value at 100 K by 29%."]}}, "run_times": ["r²SCAN+rVV10 relaxation, perturbation theory and Allen–Feldman sums in our DFT code (100 atoms): 399 s on 16 vCPUs (AMD EPYC)."]}